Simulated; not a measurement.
{"formula": "Na2CeCo3F12", "space_group": "R-3m", "property": "relaxed structure and formation energy", "method": {"name": "r²SCAN+U (U = 1 eV on Ce and 2.3 eV on Co)", "program": "dft", "known_error": "On oxides and halides of Ce and uranium in our tests, it missed measured formation enthalpies by 0.04 eV per atom on average."}, "notes": ["A learned potential took the relaxation's first steps, and DFT finished it. No distortion of lower symmetry was looked for, except any that an order of spins or orbitals brings, so the crystal may be unstable against one.", "The hull is built from a list of measured and predicted phases of these elements, in the same method. Most of those were relaxed by a learned potential and then loosely by DFT, which in a few left the potential's cell as it was.", "The energies of the metals with a U, and of O₂, F₂ and Cl₂, each have a shift that is fitted to measured formation enthalpies.", "In our tests on fluorides of Cr and Co, the method favoured the metal's higher valence by about 0.2 eV per metal atom, which bears on the energy above the hull.", "A label such as F1 counts that element's sites, in the structure's order.", "The formation energy is relative to bcc Na, Ce's fitted energy, Co's fitted energy and F₂'s fitted energy.", "Our list of phases has no other structure of this formula, so none was compared.", "A non-collinear magnetic order, of which none was calculated, may be lower.", "In our tests on five chlorides and bromides, the gap in r²SCAN with a U was up to 1.5 eV too narrow. We have tested no fluoride, whose gap may be several eV too narrow.", "r²SCAN+U can choose the wrong magnetic order, or give one to a crystal that really has none."], "caution": "Some of these results are doubtful; see the notes after them.", "values": {"formation_energy_eV_per_atom": -2.807, "energy_above_hull_meV_per_atom": 176, "band_gap_eV": 1.26, "gap_is_direct": true, "least_direct_gap_eV": 1.26, "density_g_per_cm3": 3.43, "volume_Å3_per_atom": 15.88, "magnetic_order": "ferrimagnetic", "kind_of_order_is_decided_in_this_method": false, "net_moment_μB_per_formula_unit": 3.0, "dimensions_of_bonding": 3, "is_polar": false, "nearest_neighbours_Å": {"Co–F": 1.95, "Ce–F": 2.16, "Na–F": 2.34}, "neighbours": {"Na": "6 F (3 at 2.34 and 3 at 2.52 Å)", "Ce": "6 F at 2.16 Å [CeF₆ octahedron, angles 84 to 96°]", "Co": "4 F at 1.95 Å [CoF₄ square]", "F1": "2 Co at 1.95 Å (123° apart) and 1 Na at 2.52 Å", "F2": "1 Ce at 2.16 Å and 1 Na at 2.34 Å"}, "shortest_distances_of_other_pairs_Å": {"Na–Na": 3.25, "Co–Co": 3.42, "Na–Co": 3.79}, "lowest_mixture_of_other_formulas": [{"formula": "CoF2", "space_group": "P4_2/mnm", "share_of_atoms": 0.5, "formation_energy_eV_per_atom": -2.363, "structure_is_from": "the Materials Project"}, {"formula": "Na2CeF6", "space_group": "P321", "share_of_atoms": 0.5, "formation_energy_eV_per_atom": -3.602, "structure_is_from": "the Materials Project"}], "energy_above_that_mixture_meV_per_atom": 176}, "structure": {"cell": {"a": 6.848, "c": 21.109}, "sites": [["Na", "6c", 0, 0, 0.423], ["Ce", "3a", 0, 0, 0], ["Co", "9d", 0.5, 0, 0.5], ["F", "18h", 0.1363, 0.8637, 0.1993], ["F", "18h", 0.141, 0.859, 0.0651]], "relaxed_in": "r²SCAN+U (U = 1 eV on Ce and 2.3 eV on Co)", "before_relaxation": {"source": "a calculated one from the Alexandria database", "space_group": "R-3m", "cell": {"a": 6.911, "c": 21.959}, "sites": [["Na", "6c", 0, 0, 0.4205], ["Ce", "3a", 0, 0, 0], ["Co", "9d", 0.5, 0, 0.5], ["F", "18h", 0.1364, 0.8636, 0.197], ["F", "18h", 0.1427, 0.8573, 0.0614]]}}, "notes_on_the_results": {"notes": ["Through its 6 F, Na shares corners with 3 Ce and 6 Co. Through its 6 F, Ce shares corners with 6 Na. Through its 4 F, Co shares corners with 4 Na and 4 Co (Co–F–Co 123°).", "The magnetic order is undecided, since the lowest states are too close to rank with confidence.", "The gap depends on the order: in r²SCAN+U and on the same k-points, another state, with opposed spins and no net moment, has a gap that is 0.07 eV wider.", "Occupations of the f and d shells' natural orbitals, out of 1 for each spin, with U = 1 eV on Ce and 2.3 eV on Co: Ce, 0.10 × 2, 0.09, 0.04 × 2, 0.03, 0.00 in both spins; Co, majority 1.00 × 3, 0.99, 0.98 and minority 1.00, 0.98, 0.14, 0.04, 0.03.", "The electrons with a U may settle in several states, and this is the lowest that a search found in this cell.", "The band gap is direct, at the zone-boundary point k = (0, 0, 1.5). Both edges of the gap belong to the minority spin. The conduction bands are as low at Γ, to within 0.01 eV. Here k is in the reciprocal axes of the conventional cell."]}, "run_times": {"relaxation_and_ground_state": ["The learned potential PET-OMat, first guess at the structure, which DFT may not use (18 atoms): 7 s on 4 vCPUs (Intel Xeon).", "r²SCAN+U single point, 9 runs (18 atoms): from 21 s (50 k-points, light settings) to 4.6 min (36 k-points, spin-polarised) on 4 vCPUs (Intel Xeon), summing to 13 min.", "r²SCAN+U single point, 8 runs (spin-polarised): from 23 s (36 atoms, 25 k-points, light settings) to 2.2 min (18 atoms, 200 k-points) on 16 vCPUs, summing to 9.5 min.", "r²SCAN+U search for the lowest filling of the orbitals, 3 runs (18 atoms, 16 k-points, spin-polarised, light settings): 47 s to 9.9 min each on 4 vCPUs (Intel Xeon), summing to 16 min.", "r²SCAN+U relaxation, 2 runs (18 atoms, spin-polarised): 56 s (36 k-points, 7 steps) and 1.8 min (50 k-points, 8 steps) on 16 vCPUs (Intel Xeon).", "r²SCAN+U single point with band energies, 2 runs (18 atoms, 200 k-points, spin-polarised): 51 s (bands at 62 k-points) and 2.3 min (bands at 14 k-points) on 16 vCPUs.", "Together these used 6.0 vCPU-hours."]}}